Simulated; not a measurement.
{"formula": "CdMnSe2", "space_group": "P3m1", "property": "Bader charges", "method": {"name": "r²SCAN+rVV10, with Bader's analysis of the density", "program": "our DFT code", "known_error": "In our tests on over 100 crystals, our DFT code's and VASP's mean charges of an element differed by 0.01 e in the median, and by about 0.3 e at most, in perchlorates, where our DFT code's match a calculation with all the electrons."}, "notes": ["Sites are numbered by element in the order of the structure's list, and are given only where an element's atoms differ by 0.05 e or more.", "A Bader charge is not an oxidation state: in a salt it's usually smaller, and in an alloy it also counts how the atoms share the space.", "Our own script averages the atoms' charges, and gives any maximum of the density on a bond between two like atoms of a non-metal or metalloid to those atoms.", "The remaining notes are on the crystal's structure and ground state.", "Without a U, the gap in r²SCAN+rVV10 of a compound with moments on an open d shell can be several times too narrow.", "r²SCAN+rVV10 can choose the wrong magnetic order, or give one to a crystal that really has none."], "caution": "The crystal's structure or ground state is in some doubt; see the notes after the results.", "structure": {"cell": {"a": 4.215, "c": 6.898}, "sites": [["Cd", "1a", 0, 0, 0], ["Mn", "1b", "1/3", "2/3", 0.4915], ["Se", "1a", 0, 0, 0.3829], ["Se", "1b", "1/3", "2/3", 0.8577]], "relaxed_in": "r²SCAN+rVV10", "starting_structure": "a calculated one from the Materials Project"}, "values": {"mean_charges_e": {"Cd": 0.81, "Mn": 1.14, "Se": -0.97}, "charges_of_unlike_sites_e": {"Se1": -1.06, "Se2": -0.89}, "mean_basin_volumes_Å3": {"Cd": 21.6, "Mn": 15.6, "Se": 34.5}}, "ground_state": {"method": "r²SCAN+rVV10", "program": "our DFT code", "energy_above_hull_meV_per_atom": 23, "magnetic_order": "antiferromagnetic"}, "notes_on_the_results": {"notes": ["The remaining notes are on the crystal's structure and ground state.", "A non-collinear magnetic order, of which none was calculated, is likely to be lower.", "In its magnetic order, a distortion strains the crystal by up to 0.2%, which is averaged out in the structure that is given."]}, "run_times": {"this_property": ["Our DFT code, r²SCAN+rVV10 single point with Bader charges (16 atoms, 144 k-points, spin-polarised): 72 s on 16 vCPUs (Intel Xeon)."]}}